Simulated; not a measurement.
{"material": "amorphous Si₉₃Ca₇ oxynitride with 51% N", "nominal_atomic_percent": {"Ca": 2.76, "N": 30.9, "O": 29.69, "Si": 36.65}, "how_its_cells_were_made": "The learned potential PET-MAD-S 1.6 cooled 6 melts of about 102 atoms (starting temperature 3900 to 4200 K) at 86 to 92 K/ps, with its pressure corrected to DFT's, to 45% of their starting temperature, and then to 300 K in a few ps. VASP, in r²SCAN+rVV10 without spin, then relaxed each glass's atoms and volume at 0 K. Springs kept the hot anions from pairing. So fast a quench leaves more disorder than a real glass has, and the composition may really crystallise or unmix.", "cells": 6, "density": {"method": "The volume that VASP's r²SCAN+rVV10 gave after the learned potential's quench.", "known_error": "It was 4% from the measured density (root mean square) in 45 oxide glasses and dense films.", "g_per_cm3": 2.7}, "thermal_conductivity": {"method": "Calculated by the harmonic theory of Allen and Feldman, in r²SCAN+rVV10 without spin, by our plane-wave PAW DFT code. That relaxed each cell's atoms again at its volume, to 0.003 eV/Å, and found its force constants by perturbation theory, at 500 eV and Γ. They were interpolated to 4×4×4 wavevectors, with the long-ranged forces of the Born charges. A mode's diffusivity sums its couplings to the others by the heat flux, and we gave that sum's delta function a Gaussian's standard deviation of 1.6 to 1.8 meV, which is four spacings of the lower half of the modes. The modes have Bose–Einstein statistics, and the structure is frozen at every temperature. Anharmonicity, the long free paths of sound waves, any electrons' heat and a film's interfaces are left out.", "known_error": "It usually reads low, and it failed its check on films. For about 55 bulk oxide glasses at room temperature, it gave a median 0.8 of the measured value, and 0.65 to 1.1 for eight in ten. About a quarter of those were measured as diffusivities, which we multiplied by our own heat capacities. For 19 oxide and nitride films the median was 0.8 too, but that range was 0.5 to 1.6, and it predicted the changes between one laboratory's films no better than assuming none. In–Zn and In–Ga–Zn oxides read 0.45 to 0.75, and no oxide of Hf or Zr could be checked. Other temperatures are nearly unchecked, and the cold values can be much lower still, as Si₃N₄'s was at 100 K.", "numerical_tests": "In tests on three to fourteen oxide cells each, other k-points, a higher cutoff or HSE06 moved the value at 300 K by under 2%. Twice the atoms moved Al₂O₃'s by 2%, and SiO₂'s by −1 ± 8%. VASP's force constants, with our own sum, agreed within 3% in two cells.", "at_300_k_w_per_m_k": 1.06, "its_standard_error_over_the_cells": 0.02, "by_cell_at_300_k_w_per_m_k": {"1": 1.03, "2": 1.08, "3": 1.14, "4": 1.05, "5": 1.0, "6": 1.04}, "thermal_diffusivity_at_300_k_mm2_per_s": 0.556, "by_temperature_w_per_m_k": {"100 K": 0.434, "150 K": 0.662, "200 K": 0.832, "250 K": 0.959, "300 K": 1.06, "400 K": 1.19, "500 K": 1.27, "600 K": 1.33}}, "minimum_thermal_conductivity": {"method": "Cahill and Pohl's formula, for comparison, with the speeds of sound from Voigt's averages of VASP's r²SCAN+rVV10 elastic constants. For those a learned potential proposed how the ions follow a strain.", "known_error": "For about 75 oxides and nitrides, the value at 300 K was a median 1.0 times the measured one, and 0.7 to 1.6 for eight in ten. Such cells' Young's moduli average about a fifth under the measured ones, so the speeds are probably a tenth low.", "longitudinal_and_transverse_speeds_km_per_s": [7.96, 4.57], "at_300_k_w_per_m_k": 1.3, "at_high_temperature_w_per_m_k": 1.8}, "thermodynamics": {"method": "Our harmonic sums over the same r²SCAN+rVV10 modes of our DFT code, at constant volume.", "known_error": "They weren't checked against measurements. They leave out anharmonicity, expansion, the glass transition and the configurational entropy.", "heat_capacity_j_per_g_k": {"100 K": 0.208, "150 K": 0.357, "200 K": 0.491, "250 K": 0.606, "300 K": 0.704, "400 K": 0.852, "500 K": 0.95, "600 K": 1.02}, "vibrational_entropy_at_300_k_j_per_k_and_mole_of_atoms": 12.0, "zero_point_energy_mev_per_atom": 106.0}, "vibrations": {"method": "Our sums over the same harmonic r²SCAN+rVV10 modes and Allen–Feldman diffusivities of our DFT code, with the cells pooled. A participation ratio is 1 where all atoms share a mode's energy equally.", "known_error": "They weren't checked against measurements. In four cells of various glasses, VASP's wavenumbers agreed within about 5 cm⁻¹ (root mean square). So small a cell describes the lowest band poorly, and overstates a localised mode's participation ratio.", "columns": ["per cent of the modes", "their mean diffusivity in mm²/s", "per cent of the conductivity at 300 K", "their mean participation ratio at Γ", "per cent of the infrared intensity at Γ, by the Born charges of every cell"], "by_wavenumber_per_cm": {"0 to 100": [2.8, 1.211, 10.3, 0.23, 0.2], "100 to 200": [9.9, 0.782, 22.9, 0.38, 0.8], "200 to 300": [12.1, 0.682, 22.8, 0.47, 1.4], "300 to 400": [13.2, 0.565, 18.4, 0.49, 3.6], "400 to 500": [11.7, 0.444, 11.2, 0.46, 7.0], "500 to 600": [7.3, 0.357, 4.7, 0.4, 3.9], "600 to 700": [6.9, 0.304, 3.1, 0.34, 5.6], "700 to 800": [8.7, 0.246, 2.5, 0.32, 11.0], "800 to 900": [7.7, 0.221, 1.6, 0.25, 20.5], "900 to 1000": [7.0, 0.201, 1.0, 0.18, 20.2], "1000 to 1100": [6.9, 0.258, 0.9, 0.18, 16.0], "1100 to 1200": [4.6, 0.261, 0.5, 0.13, 7.7], "1200 to 1300": [1.2, 0.12, 0.0, 0.04, 1.6], "1300 to 1400": [0.2, 0.153, 0.0, 0.03, 0.7]}}, "dielectric_response": {"method": "Perturbation theory in r²SCAN+rVV10 by our DFT code, on a shifted 2×2×2 mesh, with the ions' part from the harmonic modes at Γ. One soft mode can dominate that part in a cell, so these are medians over every cell.", "known_error": "These weren't themselves checked against measurements. In 356 oxide cells both constants were a median 2% above those of a method in VASP, whose static constant erred by about 25% against measured oxides. That one was 1.6 to 1.8 times too high for five of nine films with much La or Zr, and only 0.4 to 0.6 of the four highest measured constants, those of Nb₂O₅, SrTa₂O₆, LaLuO₃ and a bismuth borate.", "electronic_dielectric_constant": 3.1, "static_dielectric_constant": 6.72, "mean_born_charges_e": {"Ca": 2.44, "N": -2.18, "O": -1.85, "Si": 3.16}}, "run_times": ["r²SCAN+rVV10 relaxation, perturbation theory with a field and Allen–Feldman sums in our DFT code, 6 runs (96 to 104 atoms): 333 to 430 s each on 16 vCPUs (AMD EPYC)."]}